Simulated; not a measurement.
{"formula": "CrZr3Se8", "space_group": "R-3m", "property": "magnetic ground state among collinear orders", "method": {"name": "r²SCAN+rVV10", "program": "dft", "known_error": "On metals of V to Ni other than oxides and halides in our tests, it told rightly whether a magnet has a net moment or is an antiferromagnet in 82 of 96, made strong magnets' net moments 14% too large on average, and gave moments to 13 of 22 that have no magnetic order."}, "notes": ["The moments are spins alone, and a site's is that within a sphere whose radius is about 0.4 of its atom's shortest bond.", "A label such as Se2 counts that element's sites, in the structure's order.", "Without a U, r²SCAN+rVV10 can turn an insulating sulfide or selenide with moments into a metal, as r²SCAN did GaV₄S₈ in our tests, though most such metals had no gap in HSE06 either.", "r²SCAN+rVV10 can give a metal moments that are too large, or that the real one lacks, and can choose the wrong order."], "caution": "Some of these results are doubtful; see the notes after them.", "values": {"magnetic_order": "antiferromagnetic", "kind_of_order_is_decided_in_this_method": false, "net_moment_μB_per_formula_unit": 0.0, "site_moments_μB": {"Cr": [2.83, -2.83], "Se2": [0.05, -0.05]}, "list_of_orders": [{"order": "the ground state's order (spins opposed in none of the Cr–Cr pairs at 7.42 Å and all at 7.60 Å)", "energy_meV_per_magnetic_atom": -1.8}, {"order": "spins opposed in 2/3 of the Cr–Cr pairs at 7.42 Å and 1/3 at 7.60 Å", "energy_meV_per_magnetic_atom": -0.4}, {"order": "parallel spins", "energy_meV_per_magnetic_atom": 0}, {"order": "spins opposed in 2/3 of the Cr–Cr pairs at 7.42 Å and 2/3 at 7.60 Å", "energy_meV_per_magnetic_atom": 8.3}]}, "structure": {"cell": {"a": 7.428, "c": 18.787}, "sites": [["Cr", "3a", 0, 0, 0], ["Zr", "9e", 0.5, 0, 0], ["Se", "6c", 0, 0, 0.2478], ["Se", "18h", 0.1599, 0.8401, 0.082]], "relaxed_in": "r²SCAN+rVV10", "starting_structure": "a calculated one from the Alexandria database"}, "ground_state": {"method": "r²SCAN+rVV10", "program": "dft", "energy_above_hull_meV_per_atom": 72}, "notes_on_the_results": {"notes": ["By their coarse meshes of k-points, the list's energies can be several meV off.", "The crystal's relaxation began in space group C2/m with 12 atoms in the primitive cell, and ended within 0.03 Å of the higher symmetry of space group R-3m.", "The magnetic order is undecided, since the lowest states are too close to rank with confidence. One of them has a net moment of 2.6 μB per formula unit, and the values are for another. Spins are parallel out to 7.43 Å, and opposed in all of the Cr–Cr pairs at 7.59 Å and in all at 10.62 Å. The spins form alternating (001) layers, 6.3 Å apart.", "This is the lowest state found from nine collinear starts. The list's distances and energies, per Cr, are from rougher runs with fewer k-points, on the structure relaxed from parallel spins. With the two compared states relaxed and with the full k-points, this state lies 3.2 meV per Cr below parallel spins. The list leaves out the state without moments, which lies at +1867.", "The ground state's Fermi level lies about 0.5 eV below a gap of about 0.5 eV, with 2 holes between them for every 24 atoms."]}}